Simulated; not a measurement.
{"formula": "Na5NiO2S", "space_group": "P4/mmm", "property": "Raman spectrum", "method": {"name": "harmonic modes at Γ, from force constants by displacements in r²SCAN", "program": "The DFT code, with our own scripts for the modes and their symmetries", "known_error": "In our tests on 11 magnets with a gap, ten of them with a U, half of 62 measured Raman lines were met within 1.2%, and nine in ten within 3.8%."}, "notes": ["Only a few kinds of bond are examined in naming a mode's motion, so it may also stretch others.", "The magnetic order has less symmetry than the atoms, and the modes are averaged over its domains, so any splitting that it causes is left out.", "Scattering by magnons is left out.", "The remaining notes are on the crystal's structure and ground state.", "r²SCAN can choose the wrong magnetic order, or give one to a crystal that really has none."], "caution": "The crystal's structure or ground state is in some doubt; see the notes after the results.", "structure": {"cell": {"a": 4.539, "c": 8.017}, "sites": [["Na", "1a", 0, 0, 0], ["Na", "4i", 0, 0.5, 0.2447], ["Ni", "1b", 0, 0, 0.5], ["O", "2g", 0, 0, 0.2808], ["S", "1c", 0.5, 0.5, 0]], "relaxed_in": "r²SCAN", "starting_structure": "a measured one from the Crystallography Open Database"}, "values": {"lines_allowed_by_symmetry": 6, "strongest_line_cm-1": null, "strongest_line_percent_of_area": null, "strongest_line_efficiency_1e-9_per_cm_per_sr": null, "total_efficiency_1e-9_per_cm_per_sr": null, "lines": [{"frequency_cm-1": 87, "symmetry": "Eg", "kinetic_energy_and_motion": "Na 87%"}, {"frequency_cm-1": 137, "symmetry": "B1g", "kinetic_energy_and_motion": "Na 100%"}, {"frequency_cm-1": 190, "symmetry": "Eg", "kinetic_energy_and_motion": "Na 66%, O 34%"}, {"frequency_cm-1": 196, "symmetry": "A1g", "kinetic_energy_and_motion": "Na 99%"}, {"frequency_cm-1": 358, "symmetry": "Eg", "kinetic_energy_and_motion": "O 53%, Na 47%"}, {"frequency_cm-1": 693, "symmetry": "A1g", "kinetic_energy_and_motion": "O 99%; stretches Ni–O symmetrically"}], "optical_modes_by_where_symmetry_allows_them": {"Raman": "2A1g + B1g + 3Eg", "infrared": "4A2u + 5Eu", "neither Raman nor infrared": "B2u"}}, "ground_state": {"method": "r²SCAN", "program": "dft", "energy_above_hull_meV_per_atom": 19, "magnetic_order": "antiferromagnetic"}, "notes_on_the_results": {"notes": ["The lines' areas aren't calculated. The DFT code gives a magnet's only in a GGA, and in PBEsol without a U this one has no gap, or almost none.", "Its harmonic spectrum, by frozen waves, has a mode of 412i cm⁻¹ at X. Harmonic force constants are symmetric, but those from this crystal's frozen waves depart from that by up to 2 eV/Å², where under 0.01 is usual. So the waves' forces are unsound, perhaps because the electrons didn't keep one state as the atoms moved, and they don't show whether the crystal would distort. The same may have spoilt the numbers here. In a magnet with a gap, an imaginary mode of over half the spectrum's highest frequency may mean that the electrons' calculated state is itself unstable, or nearly so, to another order of charges or orbitals. Its size may then be far off, and it needn't show that the real crystal distorts.", "The remaining notes are on the crystal's structure and ground state.", "In its magnetic order, a distortion shifts atoms by up to 0.03 Å, which is averaged out in the structure that is given.", "Without a U, the gap in r²SCAN of a compound with moments on an open d shell can be several times too narrow."]}, "run_times": {"this_property": ["r²SCAN finite-difference Γ-point phonons with their ground state (18 atoms, 64 k-points, spin-polarised): 37 min on 16 vCPUs (Intel Xeon).", "PBEsol single point (18 atoms, 32 k-points, spin-polarised): 9 s on 4 vCPUs (Intel Xeon).", "Together these used 10 vCPU-hours."]}}